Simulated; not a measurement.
{"material": "ZrOs₂ on AlN(000-1)", "family": "contacts to nitride semiconductors", "design": {"semiconductor": "AlN", "face": "(000-1)", "contact": "ZrOs2"}, "name": "ZrOs₂ on AlN(000-1)", "semiconductor": "AlN", "semiconductor_face": "(000-1)", "contact": "ZrOs2", "contact_structure": "relaxed from COD 1539255", "contact_space_group": "P6_3/mmc", "spin": "none, so any magnetic order is left out", "terminating_element": null, "segregated_element": null, "method": "Periodic cells of alternating semiconductor and contact, each with two interfaces and its own orientation of the contact, which takes the strain. The learned potential PET-MAD chose each cell's endings and arrangement. Our DFT code then relaxed all but the semiconductor's middle in r²SCAN (PAW, 480 eV). A barrier joins r²SCAN's Fermi level to the bulk's HSE06 band edges through the electrostatic potential in that middle, with spin–orbit coupling in the valence edge. It is the named face's, and the interface energy is the mean of that face's and the opposite one's. The interface energy is against the bulk semiconductor and the strained contact, whose strain energy is the learned potential's, at the chemical potentials given, which are in the middle of any range that is left free, and against the pure element for any added atoms. That with no reservoir has each cell at the potentials that favour it least, of those that the two crystals allow. A relaxation has settled once its forces are under 0.12 eV/Å and the next step promises under 0.03 eV, or once they are under 0.35 eV/Å and two steps have gained under 0.03 eV.", "check_against_measurements": {"summary": "This method failed its comparison with measurements on such contacts. Against published electron barriers of 13 contacts on GaN and AlN, it was 1.16 eV off (root mean square), though studies of n-type and p-type layers differ by more than that among themselves. Within one study, the difference between two contacts was 1.00 eV off, which is worse than the 0.42 eV of predicting none. AlGaN₂, BN, most compounds and interface energies are unchecked. That comparison came before the search was made to favour stoichiometric faces, and a rerun of most of its cases was still worse than predicting none. The calculated gaps of GaN and AlN are 3.15 and 5.61 eV, against a measured 3.43 (Liu et al., MRS Proceedings) and 6.02 (Physical Review B 82, 075208, 2010). So these values are this method's, and aren't known to be a real contact's.", "properties": {}}, "notes": ["with one cell, the barrier is that of the arrangement found, and another search could give a different one", "on this polar face the barrier is rough, as the potential's slope in the semiconductor's middle is followed in a straight line to the face", "every interface is clean and at 0 K; the search lets the outer 3 to 4 Å of each crystal mix, which for a reactive metal can take up most or all of the contact, as that may be only 11 Å thick", "the search is short and can miss the lowest arrangement, and the barriers have no image lowering or band bending", "the k-mesh is shifted to leave out the zone's centre, so states at a band's very edge aren't sampled; a negative barrier means that the Fermi level lies in the band, and its size is rough", "VASP supplied the band edges' small steps from the k-mesh to the true extrema, and the spin–orbit shift", "in choosing the cells, any more or less N than a stoichiometric face has was priced at whichever end of the semiconductor's range of chemical potentials favours it least", "the search could add or remove outer atoms, so the element that meets the contact needn't be the one that usually ends this face"], "electron_barrier_eV": 1.89, "hole_barrier_eV": 3.72, "hse06_band_gap_eV": 5.61, "interface_energy_J_per_m2": 2.0, "interface_energy_with_no_reservoir_J_per_m2": 2.42, "values_are": "means over the cells", "cells_without_a_result": 0, "barrier_standard_error_eV": 0.27, "barrier_standard_error_is": "from the 0.27 eV by which such a contact's cells usually scatter", "chemical_potentials_against_the_elements_eV": {"Al": -1.63, "N": -1.63, "Zr": -0.65, "Os": -0.32}, "cells": [{"contact_face": "(0001)", "contact_strains_percent": [3.5, 3.5], "area_angstrom2": 25.1, "formula": "Al27N27Os16Zr10", "electron_barrier_eV": 1.89, "hole_barrier_eV": 3.72, "interface_energy_J_per_m2": 2.0, "rough_electron_barrier_at_the_opposite_face_eV": 2.82, "k_mesh": [6, 6, 1], "largest_force_eV_per_angstrom": 0.089, "relaxation_settled": true, "thickest_mixed_layer_angstrom": 0.0, "contact_atoms": 26, "contact_atoms_over_3.6_angstrom_from_the_semiconductors": 21, "structure_from_the_learned_potential": {"lattice_angstrom": [[4.659, 2.69, 0.0], [-4.659, 2.69, 0.0], [1.535, 0.888, 41.222]], "species": ["Os", "Os", "Os", "Zr", "Os", "Zr", "Al", "Al", "Al", "N", "N", "N", "Al", "Al", "Al", "N", "N", "N", "Al", "Al", "Al", "N", "N", "N", "Al", "Al", "Al", "N", "N", "N", "Al", "Al", "Al", "N", "N", "N", "Al", "Al", "Al", "N", "N", "N", "Al", "Al", "Al", "N", "N", "N", "Al", "Al", "Al", "N", "N", "N", "Al", "Al", "Al", "N", "N", "N", "Zr", "Zr", "Os", "Os", "Os", "Zr", "Os", "Zr", "Os", "Os", "Os", "Zr", "Os", "Zr", "Os", "Os", "Os", "Zr", "Os", "Zr"], "cartesian_positions_angstrom": [[0.778, 2.207, -14.745], [-1.583, 3.608, -14.74], [-3.854, 2.258, -14.736], [3.109, 3.588, -13.179], [0.001, 3.582, -12.555], [1.554, 0.897, -12.382], [-0.101, 5.244, -10.3], [1.488, 2.844, -10.3], [-1.384, 2.669, -10.297], [-3.105, 3.586, -9.905], [3.107, 3.585, -9.68], [0.002, 3.586, -9.478], [1.553, 0.897, -7.829], [3.106, 3.586, -7.75], [0.001, 3.587, -7.631], [-1.586, 2.686, -7.179], [0.014, 0.031, -7.178], [1.573, 2.662, -7.178], [-1.57, 2.687, -5.263], [0.007, 0.016, -5.263], [1.565, 2.676, -5.263], [1.553, 0.896, -4.672], [-1.553, 0.896, -4.686], [0.0, 3.586, -4.711], [1.553, 0.897, -2.781], [-1.553, 0.897, -2.781], [0.0, 3.586, -2.781], [-1.553, 2.69, -2.193], [0.0, 0.0, -2.193], [1.553, 2.69, -2.193], [-1.553, 2.69, -0.294], [0.0, 0.0, -0.294], [1.553, 2.69, -0.294], [1.553, 0.897, 0.294], [-1.553, 0.897, 0.294], [0.0, 3.586, 0.294], [1.553, 0.897, 2.193], [-1.553, 0.897, 2.193], [0.0, 3.586, 2.193], [-1.553, 2.69, 2.781], [0.0, 0.0, 2.781], [1.553, 2.69, 2.781], [-1.553, 2.69, 4.668], [0.002, -0.001, 4.668], [1.554, 2.691, 4.668], [1.552, 0.899, 5.287], [-1.55, 0.896, 5.287], [-0.001, 3.584, 5.287], [-1.547, 0.897, 7.161], [1.55, 0.902, 7.161], [-0.003, 3.581, 7.161], [-1.567, 2.688, 7.793], [1.558, 2.703, 7.793], [0.009, 5.368, 7.793], [0.026, 5.307, 9.655], [-1.627, 2.705, 9.654], [1.605, 2.748, 9.655], [1.536, 0.969, 10.342], [-0.053, 3.534, 10.342], [-1.481, 0.877, 10.342], [0.001, 1.79, 11.817], [-1.556, 4.478, 12.474], [0.738, 3.162, 14.038], [-3.84, 3.141, 14.039], [-1.573, 1.738, 14.04], [-1.56, 4.478, 15.541], [1.543, 4.478, 16.169], [-0.008, 1.787, 16.582], [2.36, 3.062, 18.179], [-2.303, 3.204, 18.179], [-0.094, 4.477, 18.179], [-0.013, 1.79, 19.681], [1.537, 4.48, 20.252], [-1.565, 4.479, 20.802], [-1.481, 1.785, 22.321], [0.727, 0.518, 22.32], [0.72, 3.064, 22.321], [-1.563, 4.477, 23.869], [1.543, 4.476, 24.358], [-0.011, 1.787, 24.983]]}, "structure_relaxed_in_r2scan": {"lattice_angstrom": [[4.659, 2.69, 0.0], [-4.659, 2.69, 0.0], [1.528, 0.894, 41.201]], "species": ["Os", "Os", "Os", "Zr", "Os", "Zr", "Al", "Al", "Al", "N", "N", "N", "Al", "Al", "Al", "N", "N", "N", "Al", "Al", "Al", "N", "N", "N", "Al", "Al", "Al", "N", "N", "N", "Al", "Al", "Al", "N", "N", "N", "Al", "Al", "Al", "N", "N", "N", "Al", "Al", "Al", "N", "N", "N", "Al", "Al", "Al", "N", "N", "N", "Al", "Al", "Al", "N", "N", "N", "Zr", "Zr", "Os", "Os", "Os", "Zr", "Os", "Zr", "Os", "Os", "Os", "Zr", "Os", "Zr", "Os", "Os", "Os", "Zr", "Os", "Zr"], "cartesian_positions_angstrom": [[0.774, 2.21, -14.768], [-1.578, 3.617, -14.764], [-3.834, 2.247, -14.764], [3.112, 3.587, -13.205], [0.01, 3.586, -12.622], [1.545, 0.899, -12.432], [-0.096, 5.258, -10.315], [1.495, 2.835, -10.315], [-1.399, 2.667, -10.318], [-3.105, 3.587, -9.879], [3.106, 3.586, -9.661], [-0.001, 3.586, -9.49], [1.553, 0.897, -7.856], [3.106, 3.587, -7.767], [-0.0, 3.586, -7.663], [-1.585, 2.689, -7.17], [0.015, 0.028, -7.17], [1.569, 2.663, -7.17], [-1.57, 2.688, -5.273], [0.007, 0.016, -5.273], [1.563, 2.676, -5.273], [1.553, 0.897, -4.663], [-1.553, 0.897, -4.677], [-0.0, 3.586, -4.698], [1.553, 0.897, -2.781], [-1.553, 0.897, -2.781], [0.0, 3.586, -2.781], [-1.553, 2.69, -2.193], [0.0, 0.0, -2.193], [1.553, 2.69, -2.193], [-1.553, 2.69, -0.294], [0.0, 0.0, -0.294], [1.553, 2.69, -0.294], [1.553, 0.897, 0.294], [-1.553, 0.897, 0.294], [0.0, 3.586, 0.294], [1.553, 0.897, 2.193], [-1.553, 0.897, 2.193], [0.0, 3.586, 2.193], [-1.553, 2.69, 2.781], [0.0, 0.0, 2.781], [1.553, 2.69, 2.781], [-1.555, 2.688, 4.678], [0.001, -0.002, 4.678], [1.553, 2.691, 4.678], [1.552, 0.899, 5.273], [-1.55, 0.894, 5.273], [-0.003, 3.583, 5.273], [-1.546, 0.894, 7.171], [1.55, 0.901, 7.17], [-0.004, 3.579, 7.17], [-1.566, 2.685, 7.762], [1.556, 2.7, 7.762], [0.009, 5.368, 7.762], [0.026, 5.316, 9.657], [-1.619, 2.695, 9.658], [1.593, 2.741, 9.657], [1.539, 0.961, 10.291], [-0.05, 3.538, 10.292], [-1.488, 0.874, 10.289], [0.003, 1.79, 11.865], [-1.554, 4.481, 12.479], [0.686, 3.251, 14.001], [-3.742, 3.173, 14.021], [-1.599, 1.658, 14.002], [-1.56, 4.492, 15.524], [1.548, 4.492, 16.133], [-0.011, 1.807, 16.486], [2.342, 3.064, 18.147], [-2.287, 3.193, 18.148], [-0.076, 4.511, 18.143], [-0.025, 1.797, 19.609], [1.51, 4.487, 20.226], [-1.576, 4.485, 20.752], [-1.48, 1.811, 22.275], [0.712, 0.519, 22.284], [0.736, 3.061, 22.28], [-1.558, 4.485, 23.819], [1.549, 4.479, 24.312], [-0.015, 1.793, 24.923]]}}], "notes_on_the_results": {"notes": ["the search could add or remove atoms at the chemical potentials given, as if from a reservoir, and the interface energy includes what that gained; had the two crystals been their only source, with pure elements left over, the same cells would give 2.42 J/m², or less if those elements reacted in turn"]}, "run_times": ["structure search with the learned potential PET-MAD (80 atoms): 309 s on 16 vCPUs (AMD EPYC).", "r²SCAN relaxation in our DFT code (80 atoms): 188 s on 16 vCPUs (Intel Xeon).", "r²SCAN single point in our DFT code (80 atoms): 301 s on 16 vCPUs (Intel Xeon)."]}